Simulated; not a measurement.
{"material": "Fd-3m NdPt₂(100) on Pm-3m TmAu(100)", "family": "joints between two conductors", "design": {"substrate": "TmAu", "film": "NdPt2", "fit": 1}, "method": "One abrupt interface between two stoichiometric slabs in vacuum, at 0 K, with the film strained to the substrate. Indices are on the axes of each space group's standard setting. Each crystal was relaxed beforehand in r²SCAN+rVV10 in VASP. The learned potential PET-MAD ranked its faces and endings, and with D3 chose the arrangement, and but for magnetic metals and some other magnets set the film's thinning and inner displacements and each slab's far face, which DFT holds as they are. r²SCAN+rVV10 in our DFT code (PAW, 480 eV, dipole correction) relaxed up to 6 Å on each side of the interface, and the same atoms of each slab alone, for up to three pairs of endings. The values are those of the pair with the highest work of separation less the cost of its two cuts, which is the potential's less what the bare slabs gain in DFT.", "check_against_measurements": {"summary": "The works were compared with published values for 30 pairs. The 6 pairs of solid elements, whose values rest on estimated surface energies, were 0.27 J/m² off (root mean square), but the 24 of a metal on a carbide, nitride or boride, mostly measured as liquid drops and then raised by 28% (the median by which the solid metals' calculated surface energies exceed their liquids' measured surface tensions), were 1.3 J/m² too high on average, and their differences hardly beat predicting none (1.15 against 1.26 J/m²). The work functions of 41 faces, nearly all of elements, were 0.31 eV off, and 0.11 eV too low on average. Works between other compounds, and the distance, are unchecked. About a fifth of the library was added after this comparison: most of its magnets, ordered alloys and semimetals, every crystal of over 24 atoms, and those with Pr, Nd or a noble gas.", "properties": {"work of separation": {"bar": "missed, with an error in a change of 1.18 J/m², against a bar of 0.45 and 1.44 for predicting no change", "least_change_taken_as_resolved": "1.45 J/m²"}, "contact potential": {"bar": "missed, with an error in a change of 0.41 eV, against a bar of 0.30 and 0.82 for predicting no change", "least_change_taken_as_resolved": "0.45 eV"}}}, "known_limit": "Where our DFT code holds a lanthanide's 4f shell in the core, it uses pslibrary's PAW files with an added f projector. That projector was set by agreement with VASP, so a repeat in VASP isn't wholly independent.", "warnings": ["The 4f electrons of Nd and Tm are held in the core, as for a trivalent atom, by pslibrary's PAW files with an added f projector that was set by agreement with VASP.", "Nothing tests how far the two crystals would react in time, or whether this interface could be grown. Other faces, endings or oxygen contents can give very different values."], "caution": "Some of these results are doubtful; see the notes after them.", "substrate": {"formula": "TmAu", "space_group": "Pm-3m", "lattice_lengths_A": [3.51, 3.51, 3.51], "face": "(100)", "cells_in_the_ending": 1, "outer_planes_before_relaxing": "Tm, Au at 1.8 Å", "on_the_relaxed_bare_face": "each element's outermost atom lies at a depth of 0.0 Å for Tm and 1.5 Å for Au", "bare_work_function_eV": 3.66}, "film": {"formula": "NdPt2", "space_group": "Fd-3m", "lattice_lengths_A": [7.74, 7.74, 7.74], "face": "(100)", "cells_in_the_ending": 1, "outer_planes_before_relaxing": "Pt₂, Nd at 1.0 Å, Pt₂ at 1.9 Å, Nd at 2.9 Å", "on_the_relaxed_bare_face": "each element's outermost atom lies at a depth of 0.0 Å for Pt and 0.6 Å for Nd", "note": "The lattice lengths are the unstrained crystal's, and the bare levels the strained film's.", "bare_work_function_eV": 4.29}, "fit": "2 cells of NdPt₂(100) on 5 of TmAu(100), with [010] along [012], in 61.6 Å² and 76 atoms; the film is strained by +1.4% and +1.4% in the plane and −1.8% along its normal", "values": {"work_of_separation_J_per_m2": 3.19, "shortest_distance_across_A": 2.6, "contact_potential_eV": 0.63}, "standard_errors": {}, "definitions": {"work_of_separation_J_per_m2": "The energy to part the interface into two relaxed slabs, with the film still strained.", "shortest_distance_across_A": "The shortest distance between an atom of the substrate and one of the film.", "contact_potential_eV": "The film's work function less the substrate's, on the bare faces that join."}, "search": ["the learned potential PET-MAD, with D3's dispersion, relaxed 48 placings of 6 pairs of endings, and has a work of separation of 3.09 J/m² for this one", "TmAu ends, before relaxing and in one cell of its face, in Tm, Au at 1.8 Å", "NdPt₂ ends, before relaxing and in one cell of its face, in Pt₂, Nd at 1.0 Å, Pt₂ at 1.9 Å, Nd at 2.9 Å", "the potential has no spin, and was given Y in place of Tm and La in place of Nd"], "other_endings": ["in the same DFT with NdPt₂ ending in Pt, Nd at 1.0 Å, Pt₂ at 1.9 Å, Nd at 2.9 Å (the cut goes through a plane of Pt₂, and leaves it partly filled, with Pt), which ranks 0.30 J/m² behind: contact potential +0.11 eV and work of separation 2.96 J/m², with a bare work function of 3.77 eV for NdPt₂ and Pt–Tm nearest across (its joined cell's furthest atom, of Tm, moved 1.68 Å; less sure, for a rearranged joined cell)", "in the same DFT with TmAu ending in Au, Tm at 1.8 Å, which ranks 0.62 J/m² behind: contact potential −0.19 eV and work of separation 2.57 J/m², with a bare work function of 4.48 eV for TmAu and Pt–Au nearest across (its joined cell's furthest atom, of Tm, moved 1.11 Å)"], "bonding": "shortest distance across 2.60 Å (Pt–Tm, the film's atom first); contacts within 1.17 times their covalent radii and 0.7 Å of both atoms' shortest: Pt–Tm 21.1 per nm² at 2.60–3.24 Å, Pt–Au 1.6 per nm² at 3.17 Å, Nd–Tm 3.2 per nm² at 3.39–3.41 Å", "structure": {"cell_A": [[3.51, 7.019, 0.0], [-7.019, 3.51, 0.0], [0.0, 0.0, 38.4]], "symbols": "Au Tm Au Tm Au Tm Au Tm Au Tm Au Tm Au Tm Au Tm Au Tm Au Tm Au Tm Au Tm Au Tm Au Tm Au Tm Au Tm Au Tm Au Tm Au Tm Au Tm Nd Pt Pt Nd Pt Pt Nd Pt Pt Nd Pt Pt Nd Pt Pt Nd Pt Pt Nd Pt Pt Nd Pt Pt Nd Pt Pt Nd Pt Pt Nd Pt Pt Nd Pt Pt", "substrate_atoms": 40, "positions_from_the_learned_potential_A": [[-1.76, 5.27, 6.67], [-3.52, 3.51, 8.28], [-1.76, 5.27, 10.13], [-3.51, 3.51, 11.93], [-1.75, 5.26, 13.68], [-3.5, 3.55, 15.54], [-1.73, 5.17, 17.38], [-4.1, 3.48, 20.01], [-1.76, 8.77, 6.67], [-3.52, 7.02, 8.28], [-1.76, 8.78, 10.13], [-3.51, 7.02, 11.93], [-1.75, 8.77, 13.68], [-3.47, 7.04, 15.49], [-1.62, 9.04, 17.44], [-3.32, 7.1, 18.88], [-5.27, 5.27, 6.67], [3.5, 7.02, 8.28], [-5.27, 5.27, 10.13], [0.0, 0.0, 11.93], [-5.26, 5.26, 13.68], [-3.51, 10.51, 15.45], [-5.2, 5.27, 17.28], [-0.24, 0.25, 18.76], [1.75, 5.27, 6.67], [-0.01, 3.51, 8.28], [1.75, 5.27, 10.13], [-0.0, 3.51, 11.93], [1.75, 5.26, 13.68], [-0.03, 3.44, 15.58], [1.7, 5.21, 17.27], [0.12, 3.48, 19.2], [-1.76, 1.76, 6.67], [-0.01, 7.02, 8.28], [-1.76, 1.76, 10.13], [-0.0, 7.02, 11.93], [-1.75, 1.75, 13.68], [-0.01, 7.05, 15.63], [-2.15, 2.2, 17.74], [0.03, 6.95, 19.22], [-0.86, 1.76, 31.73], [0.48, 6.52, 30.79], [-3.94, 2.26, 30.8], [-1.74, 4.39, 29.85], [-2.16, 1.33, 28.94], [0.44, 2.2, 28.95], [-4.37, 3.52, 27.93], [-1.29, 3.07, 26.98], [-0.41, 0.44, 26.99], [0.06, 7.93, 25.98], [-0.43, 4.89, 25.04], [-3.02, 3.94, 25.09], [-0.85, 1.73, 23.97], [0.4, 6.7, 23.04], [-3.82, 2.33, 23.05], [-1.55, 4.59, 22.12], [-2.1, 1.62, 20.97], [0.65, 1.64, 21.13], [-2.61, 7.03, 31.73], [-4.78, 4.77, 30.79], [1.33, 4.02, 30.8], [-3.49, 9.66, 29.85], [-3.91, 6.59, 28.94], [-1.31, 7.46, 28.95], [0.9, 5.27, 27.93], [-3.05, 8.34, 26.98], [-2.17, 5.7, 26.99], [-5.29, 6.14, 26.0], [-5.65, 3.0, 25.06], [2.21, 5.73, 24.99], [-2.62, 7.09, 24.13], [-4.82, 4.79, 23.28], [1.21, 3.86, 23.11], [-3.93, 9.44, 21.96], [-3.9, 6.37, 21.37], [-1.54, 7.79, 21.21]], "relaxed_positions_A": [[-1.76, 5.27, 6.67], [-3.52, 3.51, 8.28], [-1.76, 5.27, 10.13], [-3.51, 3.51, 11.93], [-1.75, 5.26, 13.68], [-3.47, 3.56, 15.52], [-1.63, 5.23, 17.22], [-4.33, 3.38, 20.15], [-1.76, 8.77, 6.67], [-3.52, 7.02, 8.28], [-1.76, 8.78, 10.13], [-3.51, 7.02, 11.93], [-1.75, 8.77, 13.68], [-3.46, 7.03, 15.42], [-1.62, 9.2, 17.46], [-3.25, 7.1, 18.73], [-5.27, 5.27, 6.67], [3.5, 7.02, 8.28], [-5.27, 5.27, 10.13], [0.0, 0.0, 11.93], [-5.26, 5.26, 13.68], [-3.46, 10.49, 15.4], [-5.24, 5.33, 17.13], [-0.31, 0.38, 18.66], [1.75, 5.27, 6.67], [-0.01, 3.51, 8.28], [1.75, 5.27, 10.13], [0.0, 3.51, 11.93], [1.75, 5.26, 13.68], [-0.03, 3.45, 15.55], [1.8, 5.25, 17.18], [0.36, 3.55, 19.12], [-1.76, 1.76, 6.67], [-0.01, 7.02, 8.28], [-1.76, 1.76, 10.13], [0.0, 7.02, 11.93], [-1.75, 1.75, 13.68], [0.03, 7.12, 15.58], [-2.17, 2.4, 17.85], [0.0, 6.99, 18.97], [-0.96, 1.71, 31.42], [0.38, 6.47, 30.48], [-4.04, 2.21, 30.49], [-1.84, 4.34, 29.55], [-2.26, 1.28, 28.63], [0.34, 2.15, 28.64], [-4.47, 3.47, 27.62], [-1.39, 3.02, 26.67], [-0.51, 0.39, 26.68], [-0.06, 7.87, 25.74], [-0.52, 4.84, 24.8], [-3.11, 3.9, 24.81], [-0.98, 1.67, 23.77], [0.3, 6.64, 22.87], [-3.94, 2.28, 22.85], [-1.64, 4.53, 21.87], [-2.26, 1.41, 20.86], [0.45, 1.67, 21.01], [-2.71, 6.98, 31.42], [-4.88, 4.72, 30.48], [1.23, 3.96, 30.49], [-3.59, 9.61, 29.55], [-4.01, 6.54, 28.63], [-1.41, 7.41, 28.64], [0.8, 5.22, 27.62], [-3.15, 8.29, 26.67], [-2.27, 5.65, 26.68], [-5.38, 6.09, 25.73], [-5.73, 2.97, 24.81], [2.14, 5.66, 24.72], [-2.74, 7.03, 23.87], [-4.9, 4.75, 23.03], [1.07, 3.83, 22.86], [-4.08, 9.36, 21.69], [-4.08, 6.35, 21.07], [-1.59, 7.63, 21.04]], "largest_force_eV_per_A": 0.035}, "notes_on_the_results": {"warnings": ["The joined cell has rearranged, moving an atom of Tm in TmAu by 1.5 Å, and another search could end elsewhere."]}, "run_times": ["structure search with the learned potential PET-MAD and D3 (76 atoms): 181 s on 16 vCPUs (AMD EPYC).", "r²SCAN+rVV10 relaxation of a slab in our DFT code, 5 runs (36 to 76 atoms): 35 to 169 s each on 16 vCPUs (AMD EPYC).", "r²SCAN+rVV10 single point of a slab in our DFT code, 7 runs (36 to 76 atoms): 31 to 181 s each on 16 vCPUs (AMD EPYC, Intel Xeon).", "r²SCAN+rVV10 relaxation of a slab in our DFT code, 2 runs (40 atoms): 72 to 136 s each on 16 vCPUs (AMD EPYC, Intel Xeon)."]}